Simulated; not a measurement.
{"formula": "K6CdF8", "space_group": "Fm-3m", "property": "electric field gradients and quadrupole couplings", "method": {"name": "r²SCAN", "program": "dft", "known_error": "In our tests on 74 crystals, 83 quadrupole couplings of various elements lay typically 10% from the measured ones, and within 25% four times in five, though small ones can be far off."}, "notes": ["The gradients are for atoms at rest. Vzz is the tensor's principal value of largest size. A coupling is the size of eQVzz/h, for the isotope's tabulated quadrupole moment Q (Stone, IAEA, INDC(NDS)-0833, 2021). A site's number counts its element's sites in the structure's order.", "The remaining notes are on the crystal's structure and ground state.", "The gap of a halide in r²SCAN is typically 25 to 35% too narrow, by our tests."], "structure": {"cell": {"a": 10.55}, "sites": [["K", "24d", 0, 0.25, 0.25], ["Cd", "4a", 0, 0, 0], ["F", "8c", 0.25, 0.25, 0.25], ["F", "24e", 0.2133, 0, 0]], "relaxed_in": "r²SCAN", "starting_structure": "a calculated one, made by putting other elements into a structure from the Materials Project or the Crystallography Open Database and relaxing it with the learned potential PET-OMat"}, "values": {"sites": {"K": {"Vzz_1e21_V_per_m2": 1.85, "asymmetry": 0.69, "Vzz_axis": "along ⟨110⟩", "isotope": "39K", "quadrupole_coupling_size_MHz": 2.7, "highest_NQR_line_MHz": 1.45}, "Cd": {"Vzz_1e21_V_per_m2": 0.0}, "F1": {"Vzz_1e21_V_per_m2": 0.0}, "F2": {"Vzz_1e21_V_per_m2": 4.38, "asymmetry": 0.0}}}, "ground_state": {"method": "r²SCAN", "program": "dft", "energy_above_hull_meV_per_atom": 3, "magnetic_order": "none"}, "run_times": {"this_property": ["r²SCAN single point with electric field gradients (15 atoms, 5×5×5 k-mesh): 10 s on 4 vCPUs (Intel Xeon)."]}}